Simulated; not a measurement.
{"formula": "CsAg3F6", "space_group": "P1", "property": "refractive index and optical absorption", "method": {"name": "r²SCAN by independent particles, moved to HSE06's gap, without excitons, local fields, phonons or spin–orbit coupling", "program": "dft", "known_error": "We have no test on magnets, and in our tests on 54 other crystals with direct gaps over 1.2 eV, it missed the refractive index measured below the gap by 3% on average."}, "notes": ["The onsets share the error of HSE06's gap. We have no test on such magnets, and in our tests on 44 magnetic insulators of 3d metals HSE06 missed the measured gap by 0.7 eV on average.", "The remaining notes are on the crystal's structure and ground state.", "r²SCAN can choose the wrong magnetic order, or give one to a crystal that really has none."], "caution": "Some of these results are doubtful; see the notes after them.", "values": {"refractive_index_at_long_wavelengths": 2.25, "electronic_permittivity": 5.08, "refractive_index_at_589_nm": 2.98, "refractive_index_at_589_nm_by_polarisation": {"at 46° from b": 2.26, "at 45° from c": 2.55, "at 44° from a": 3.88}, "birefringence_at_long_wavelengths": 0.748, "birefringence_at_589_nm": 1.621, "abbe_number": null, "onset_of_direct_absorption_at_1_per_μm_eV": 2.21, "onset_above_band_gap_eV": 0.03, "onset_of_direct_absorption_at_10_per_μm_eV": 2.39, "direct_absorption_at_589_nm_per_μm": 0, "efficiency_of_an_ideal_solar_cell_0.5_μm_thick_by_direct_absorption_percent": 18.1}, "structure": {"cell": {"a": 6.105, "b": 6.075, "c": 6.207, "alpha": 118.62, "beta": 92.45, "gamma": 116.98}, "sites": [["Cs", "1a", 0, 0, 0], ["Ag", "1a", 0.2711, 0.5151, 0.7612], ["Ag", "1a", 0.4017, 0.8749, 0.406], ["Ag", "1a", 0.7601, 0.5172, 0.2626], ["F", "1a", 0.0196, 0.5224, 0.5135], ["F", "1a", 0.1283, 0.0618, 0.5049], ["F", "1a", 0.4685, 0.9725, 0.0612], ["F", "1a", 0.5127, 0.5109, 0.0111], ["F", "1a", 0.5481, 0.6279, 0.5068], ["F", "1a", 0.9784, 0.4763, 0.0144]], "relaxed_in": "r²SCAN", "starting_structure": "a calculated one from the Alexandria database"}, "ground_state": {"method": "r²SCAN", "program": "dft", "energy_above_hull_meV_per_atom": 40, "magnetic_order": "antiferromagnetic"}, "notes_on_the_results": {"notes": ["Every transition is moved up by 1.73 eV, which makes the least direct gap 2.19 eV, as in HSE06. That is also its band gap.", "The transition across r²SCAN's least direct gap is weak: its Kane energy 2|p|²/m is 0.03 eV, as a mean over polarisations. No transition at that point up to 3.0 eV higher has a mean Kane energy of 1 eV.", "Some polarisation reaches 1 per μm at 2.19 eV, and at 2.33 eV all of them do, a spread of 0.14 eV. The first polarisation lies at 42° from a and the last at 47° from b, 88° apart.", "Up to 9 eV, the mean ε₂, smoothed by 0.1 eV, has peaks of 16 at 2.7 eV, 0.72 at 5.9 eV and 0.87 at 6.7 eV.", "The mean index rises by 1.5243 from 656 to 486 nm, for an Abbe number of 1.3, which doesn't count, since the crystal absorbs at or near those wavelengths.", "Sunlight (AM1.5G) offers 10.9 mA/cm² above the band gap of 2.19 eV, of which a film 500 nm thick on a mirror, with no reflection at its front, absorbs 10.5. With only the radiative loss of a perfect absorber with that gap, a film's efficiency would be 18.1%. That is as uncertain as the absorption near the edge.", "The shift exceeds the gap that it corrects, so the strength of the absorption near the edge is uncertain. Where that absorption is strong, the index is uncertain too, even at long wavelengths. In a magnet one shift for all transitions is crude, and those within an ion's own shell, which colour many such crystals, are missing.", "The remaining notes are on the crystal's structure and ground state.", "Against the structure on which the magnetic orders were first compared, the lowest one's relaxation strains the crystal by up to 2.6% and shifts atoms by up to 0.08 Å.", "Without a U, the gap in r²SCAN of a compound with moments on an open d shell can be several times too narrow."]}, "run_times": {"this_property": ["HSE06 single point with band energies (20 atoms, 24 k-points, bands at 6 k-points, spin-polarised): 3.1 min on 16 vCPUs (Intel Xeon).", "r²SCAN single point with independent-particle optics (20 atoms, 256 k-points, 177 bands, k·p interpolation between the k-points, spin-polarised): 10 min on 16 vCPUs (Intel Xeon).", "r²SCAN single point with independent-particle optics (20 atoms, 256 k-points, 1 k-point for the optics, 24 empty bands, spin-polarised): 5.6 min on 16 vCPUs (Intel Xeon).", "Together these used 5.1 vCPU-hours."]}}